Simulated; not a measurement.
{"formula": "Ba2Zn3Al2", "space_group": "C2/m", "property": "electric field gradients and quadrupole couplings", "method": {"name": "r²SCAN", "program": "dft", "known_error": "In our tests on 74 crystals, 83 quadrupole couplings of various elements lay typically 10% from the measured ones, and within 25% four times in five, though small ones can be far off."}, "notes": ["The gradients are for atoms at rest. Vzz is the tensor's principal value of largest size. A coupling is the size of eQVzz/h, for the isotope's tabulated quadrupole moment Q (Stone, IAEA, INDC(NDS)-0833, 2021). A site's number counts its element's sites in the structure's order."], "caution": "Some of these results are doubtful; see the notes after them.", "structure": {"cell": {"a": 12.144, "b": 4.523, "c": 7.128, "beta": 116.49}, "sites": [["Ba", "4i", 0.3554, 0, 0.1978], ["Zn", "2a", 0, 0, 0], ["Zn", "4i", 0.0849, 0, 0.405], ["Al", "4i", 0.3219, 0, 0.6586]], "relaxed_in": "r²SCAN", "starting_structure": "a calculated one from the Alexandria database"}, "values": {"sites": {"Ba": {"Vzz_1e21_V_per_m2": -10.7, "asymmetry": 0.95, "isotope": "137Ba", "quadrupole_coupling_size_MHz": 61.0, "highest_NQR_line_MHz": 34.8}, "Zn1": {"Vzz_1e21_V_per_m2": -5.24, "asymmetry": 0.18, "isotope": "67Zn", "quadrupole_coupling_size_MHz": 15.5, "highest_NQR_line_MHz": 4.61}, "Zn2": {"Vzz_1e21_V_per_m2": 2.2, "asymmetry": 0.05, "isotope": "67Zn", "quadrupole_coupling_size_MHz": 6.48, "highest_NQR_line_MHz": 1.94}, "Al": {"Vzz_1e21_V_per_m2": -1.54, "asymmetry": 0.33, "Vzz_axis": "at 52° to its shortest bond (to Zn)", "isotope": "27Al", "quadrupole_coupling_size_MHz": 5.47, "highest_NQR_line_MHz": 1.61}}}, "ground_state": {"method": "r²SCAN", "program": "dft", "energy_above_hull_meV_per_atom": 116, "magnetic_order": "none"}, "notes_on_the_results": {"notes": ["By Löwdin's projections, Al's p orbital along the axis of Vzz holds 0.92 electrons, and the two across it 0.84 each on average. These counts move charge from anions to cations, so they compare only between sites with like neighbours, and to about 0.03 electron. In our tests an imbalance of under 0.2 electron followed the gradient poorly.", "At Ba, Zn1 and Zn2, a coarser mesh of k-points may change the gradient by up to a quarter, or by 0.04 × 10²¹ V/m² where it is small.", "Where the asymmetry is near 1, Vzz's sign and axis say little."]}, "run_times": {"this_property": ["r²SCAN single point with electric field gradients, 2 runs (7 atoms): 14 s (1,152 k-points) and 16 s (2,352 k-points) on 16 vCPUs.", "r²SCAN single point (7 atoms, 525 k-points): 8 s on 16 vCPUs (AMD EPYC).", "Together these used 10 vCPU-minutes."]}}